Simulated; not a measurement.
{"what": "Modifying a surface, as before an etch: OH replaced by F, on hydroxylated MgO(111), with 13.1 bridging OH per nm²", "coverage": "3 exchanges in the cell, which is 3.3 per nm², or 1/4 for each (1×1) cell of the unreconstructed face", "series": "The coverage changes, through 1, 3, 6, 9 and 12 in the cell.", "method": "Plane-wave PAW DFT in our DFT code, with a smooth cutoff centred on 570 eV, a Γ-centred 2×2 mesh, a dipole correction, and Gaussian smearing of 0.02 eV, extrapolated to zero. Slabs and gases were relaxed in r²SCAN+rVV10. RPBE, rev-vdW-DF2 and HSE06 are single points on the r²SCAN+rVV10 structures and lattice, and of those only rev-vdW-DF2 has dispersion. The cell keeps the untreated lattice, so a modified layer can be strained. Energies have no zero-point, thermal or spin–orbit terms, and none is a barrier. Each slab's energy had a search for lower electronic states, spin-polarised ones included (a lighter one in HSE06). Each gas is the lowest of a few shapes, in each functional's own lowest spin, which needn't be the measured ground state.", "starting_surface": "Mg₃₆H₂₄O₄₈, over 91.5 Å². The slab was cut from the bulk crystal, with 3 layers of Mg, of which the lowest is held. Both its outer planes are of OH.", "search": "Basin hopping with short anneals, on the learned potentials PET-MAD-XS and PET-MAD-S (1.6), which have no spin, tried 8,715 structures, with the added atoms on the surface, in its bonds and beneath it. The lowest structures with other added elements were also tried here, first on a learned potential. The surface's own atoms could move, but none was added or lost beyond the exchange, which fixes only the net composition. A structure didn't count if a molecule had come off (but for a hydride that hydrogen bonds hold), if two like added atoms had bonded, if one lay among the held atoms, or if it stood over 6 Å above the starting top. DFT calculated 5 of them and relaxed 4, with PET-MAD-S choosing the optimiser's steps. The lowest in this cell needn't be the real surface's form, nor one that it can reach.", "known_errors": "This surface's values haven't been checked against measurements. On elemental metals, r²SCAN+rVV10 overbound 14 measured adatoms by a mean 12% of their bonds (0.41 eV), and RPBE erred by 5%. Against nine measured enthalpies of reactions among main-group gases, the bare electronic energies were off by a mean 2% (0.16 eV) in r²SCAN+rVV10, 8% in RPBE, 5% in rev-vdW-DF2 and 2% in HSE06. Against four of tungsten's fluorides, which also lack spin–orbit coupling, r²SCAN+rVV10 overbound by a mean 7% (0.9 eV). Removal energies haven't been checked against measurements, and aren't etch rates. They can jump by several eV between coverages, with how well the hole heals. Of about 1,600 whose remaining atoms another calculation also reached, a fifth were over 10% lower with the rest in its lowest known form. RPBE's removal energies can be far below the others'. In one test each on Si, TiN and HfO₂, relaxing the slabs in RPBE at its own volume raised them by 1, 5 and 19% (up to 0.65 eV), which closed under a fifth of that difference. A second search, twice as hard and from another seed, ended over 0.05 eV a cell above or below the first in 3 of 78 plain overlayers, and in 33 of 76 rebuilt layers. Those 33 differed by a median 3% of the mean reaction energy (0.04 eV), and four by over 10%. On the same structures and one k-point, VASP differed from our DFT code by a mean 0.7% in both 173 reaction energies (0.01 eV) and 100 removal energies (0.03 eV).", "lowest_structure_in_r²SCAN+rVV10": "The added atoms lie on the surface, and break none of its back bonds.", "reaction_energies_eV (negative is downhill)": [{"reaction": "OH(surface) + HF(g) → F(surface) + H₂O(g)", "mean_from_the_starting_surface": {"r²SCAN+rVV10": -0.9, "RPBE": -1.01, "rev-vdW-DF2": -0.89, "HSE06": -0.94}, "methods_on_its_sign": "they agree", "mean_from_1_to_3_in_the_cell": {"r²SCAN+rVV10": -0.89, "RPBE": -0.99, "rev-vdW-DF2": -0.87, "HSE06": -0.92}}, {"reaction": "OH(surface) + 1/2 F₂(g) → F(surface) + 1/2 O₂(g) + 1/2 H₂(g)", "mean_from_the_starting_surface": {"r²SCAN+rVV10": -1.23, "RPBE": -1.35, "rev-vdW-DF2": -1.17, "HSE06": -1.23}, "methods_on_its_sign": "they agree"}], "taking_off_an_atom": {"about": "The energy to take one atom of the surface into the gas, alone or with ligands from within 5 Å. PET-MAD-S ranked up to 12 unlike atoms that have enough within that reach, mostly with only their own and the nearest others, and DFT relaxed what the easiest of those left behind. That had no further search, so each value is an upper bound on its reaction's energy in this cell. A lone atom was taken from a modified site. Bonds and moves are net changes, since a like atom can drop into the hole. Only these products were tried.", "from_this_surface": [{"leaves_as": "MgF₂(g)", "its_unpaired_electrons_in_r²SCAN+rVV10": 0, "energy_eV": {"r²SCAN+rVV10": 8.03, "RPBE": 5.73, "rev-vdW-DF2": 7.05, "HSE06": 7.13}, "methods_on_the_sign": "they agree", "bonds_cut": {"Mg–O": 5, "Mg–F": 5}, "its_ligands": "It had 1 of its 2 ligands, and took 1 from other atoms.", "atoms_tried": 2, "largest_move_of_the_rest_Å": 1.2}]}, "the_modified_layer": {"about": "All in r²SCAN+rVV10, as means over each group. For the surface's own atoms, two numbers are the values before and after the modification. Bonds are judged by distance. A back bond joins two of the starting surface's atoms, other than H and terminal groups, and counts as broken once it's 25% longer or another atom has gone into it. ICOHP (more negative for a stronger covalent bond, and not a bond energy) and the bond order ICOBI come from our DFT code's own, still provisional projection, and compare only between bonds of the same elements. Bader's charges are left out where their basins are in doubt. Löwdin's depend on the projection, and show only trends. An H on an anion can lie near enough to Mg to count as bonded to it, here and in the removals, which is only a contact.", "added_atoms": [{"atoms": "3 F, bonded to 3 Mg", "height_over_those_Å": 1.02, "Bader_charge_e": -0.92, "Löwdin_charge_e": -0.78, "F–Mg": {"length_Å": 1.989, "ICOHP_eV": -1.27, "ICOBI": 0.1}}], "lowest_and_highest_added_atom_over_the_starting_top_Å": [-1.01, -1.01], "mean_distance_to_the_nearest_like_added_atom_Å": {"F": 5.14}, "the_surface's_atoms": [{"atoms": "9 Mg, bonded to 1 F of the added atoms", "rise_Å": -0.01, "Bader_charge_e": [1.75, 1.75], "change_of_Löwdin_charge_e": 0.01, "back_bonds_an_atom": {"before": 6.0, "kept": 5.0, "lost_in_the_exchange": 1.0}, "kept_back_bonds": {"to": "O", "length_Å": [2.067, 2.063], "ICOHP_eV": [-1.42, -1.42], "ICOBI": [0.136, 0.139]}}], "broken_back_bonds_in_the_cell": 0}, "levels_eV": {"about": "The edges are the highest filled and lowest empty levels on the mesh, from the vacuum over the top face. The whole slab's are often states of its untreated back, so the upper half's take only levels with a third or more of their weight above about the starting slab's middle, and can jump by 1 eV or more as a level crosses that share. They are a thin slab's, which may be surface states, and aren't the bulk's ionisation energy or electron affinity.", "edges": {"r²SCAN+rVV10": {"before": {"whole_slab": [-3.83, -0.58], "upper_half": [-3.83, -0.58]}, "after": {"whole_slab": [-4.7, -1.4], "upper_half": [-4.7, -0.53]}}, "HSE06": {"before": {"whole_slab": [-4.51, -0.66], "upper_half": [-4.51, -0.66]}, "after": {"whole_slab": [-5.42, -1.53], "upper_half": [-5.42, -0.65]}}}, "rise_of_the_vacuum_level_over_the_held_atoms'_potential": {"r²SCAN+rVV10": 0.85, "RPBE": 0.81, "rev-vdW-DF2": 0.81, "HSE06": 0.89}}, "other_structures": {"others_that_r²SCAN+rVV10_relaxed_to_within_0.01_to_0.2_eV_a_cell": 3}, "structure": {"about": "Relaxed in r²SCAN+rVV10, in Cartesian Å, and without its 60 deepest atoms.", "cell": [[10.276, 0.0, 0.0], [-5.138, 8.899, 0.0], [0.0, 0.0, 28.0]], "added": ["F 3.43 8.90 9.89", "F -1.71 8.89 9.89", "F 5.99 4.45 9.89"], "others": ["H 0.85 4.45 10.90", "H 3.49 2.93 10.89", "H 3.48 5.97 10.89", "H 0.85 1.40 10.89", "H 0.85 7.49 10.89", "H -1.78 5.97 10.89", "H 8.50 2.92 10.89", "H 5.99 7.41 10.88", "H 5.99 1.48 10.88", "O 0.86 4.45 9.95", "O 3.45 2.95 9.94", "O 0.86 7.44 9.93", "O 3.45 5.94 9.93", "O -1.73 5.94 9.93", "O 0.86 1.46 9.93", "O 8.54 2.95 9.93", "O 5.99 1.48 9.93", "O 5.99 7.41 9.93", "Mg -0.86 4.45 8.90", "Mg 1.71 2.96 8.90", "Mg 1.71 5.93 8.90", "Mg 4.28 4.45 8.88", "Mg -0.86 7.41 8.88", "Mg 9.42 1.48 8.88", "Mg -3.42 8.89 8.87", "Mg 6.85 0.00 8.87", "Mg 4.28 1.47 8.87", "Mg 4.28 7.42 8.87", "Mg 6.84 2.96 8.87", "Mg 6.84 5.93 8.87", "O 2.57 4.45 7.67", "O 0.00 5.93 7.67", "O 0.00 2.96 7.67", "O 2.57 1.48 7.66", "O 7.70 4.45 7.66", "O 2.57 7.41 7.66", "O 5.14 5.93 7.66", "O 5.14 2.96 7.66", "O -2.57 7.41 7.66", "O 5.14 8.90 7.66", "O 0.00 8.90 7.66", "O 7.71 1.48 7.66"]}, "beyond_DFT": {"method": "The RPA is exact exchange and the random-phase approximation's correlation on PBEsol's orbitals, in our DFT code, as single points without spin on the r²SCAN+rVV10 structures, and rSE adds renormalised single excitations. The slabs have one shifted k-point, or 2×2 where that needed a large correction, and 10 Å or more of vacuum, and the response a cutoff of 200 eV, with our DFT code's own corrections for the mesh and that cutoff. A 2×2 mesh moved three such energies by at most 2%, and six with large corrections by 1 to 22% (about 0.02 eV at most). 400 eV moved three on Si(100) by about 1%. These values haven't been checked against measurements.", "k_mesh": "1×1", "reaction": "OH(surface) + HF(g) → F(surface) + H₂O(g)", "mean_from_the_starting_surface_eV": {"RPA": -0.91, "RPA+rSE": -0.91}}, "run_times": ["r²SCAN+rVV10 relaxation of the starting surface in our DFT code, with other functionals' single points (108 atoms): 1,101 s on 16 vCPUs (Intel Xeon).", "r²SCAN+rVV10 relaxations of a gas in our DFT code, with other functionals' single points, 6 runs (2 to 3 atoms): 29 to 1,851 s each on 8 vCPUs (AMD EPYC, Intel Xeon).", "relaxations with the treatment undone, on the learned potential PET-MAD-S (1.6): 150 s on 16 vCPUs (Intel Xeon).", "HSE06 single points in our DFT code, from r²SCAN+rVV10's states (108 atoms): 706 s on 32 vCPUs (AMD EPYC 9755).", "basin hopping on the learned potentials PET-MAD-XS and PET-MAD-S (1.6), 2 runs (105 atoms): 706 to 1,252 s each on 16 vCPUs (AMD EPYC, Intel Xeon).", "r²SCAN+rVV10 relaxations of a coverage's candidates in our DFT code, with other functionals' single points (105 atoms): 417 s on 16 vCPUs (AMD EPYC).", "relaxations with a learned potential, and not DFT, 2 runs (105 atoms): 1 s each on one shared H100.", "r²SCAN+rVV10 relaxations of the surfaces that products leave behind, in our DFT code, with other functionals' single points (102 atoms): 502 s on 16 vCPUs (Intel Xeon).", "HSE06 single points in our DFT code, from r²SCAN+rVV10's states (105 atoms): 56 s on one H100.", "the RPA on PBEsol's orbitals, in our DFT code, 3 runs (3 to 108 atoms): 14 to 41 s each on one H100.", "the RPA on PBEsol's orbitals, in our DFT code (2 atoms): 10 s on one H200."]}